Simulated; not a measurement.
{"formula": "Rb2Pt3NpO12", "space_group": "R-3m", "property": "relaxed structure and formation energy", "method": {"name": "r²SCAN", "program": "dft", "known_error": "On compounds of Pa to Cm in our tests, with or without rVV10, it missed over 50 measured formation enthalpies by 0.07 to 0.08 eV per atom and 147 volumes by 2.2% on average."}, "notes": ["A learned potential took the relaxation's first steps, and DFT finished it. No distortion of lower symmetry was looked for, except any that an order of spins or orbitals brings, so the crystal may be unstable against one.", "The values with spin–orbit coupling rest on a further run, with no atom moved and the spins started along c. All the others leave it out. With Pa to Cm we haven't tested the coupling's effect on the formation energy against measurement, and it can differ much between functionals and between programs.", "The hull is built from a list of measured and predicted phases of these elements, in the same method. Most of those were relaxed by a learned potential and then loosely by DFT, which in a few left the potential's cell as it was.", "In our tests the cohesive energies of 22 transition metals missed by 0.4 eV per atom on average, and a compound carries its elements' errors in proportion.", "In our tests the cohesive energies of Th to Cm missed by up to 1 eV per atom.", "A label such as O1 counts that element's sites, in the structure's order.", "The formation energy is relative to bcc Rb, fcc Pt, α-Np and O₂ molecules.", "Our list of phases has no other structure of this formula, so none was compared.", "Neptunium has no stable isotope, so this crystal is radioactive.", "Without a U, r²SCAN can turn an insulating oxide or halide with moments into a metal.", "r²SCAN can give a metal moments that are too large, or that the real one lacks, and can choose the wrong order."], "caution": "Some of these results are doubtful; see the notes after them.", "structure": {"cell": {"a": 7.136, "c": 18.541}, "sites": [["Rb", "6c", 0, 0, 0.3823], ["Pt", "9d", 0.5, 0, 0.5], ["Np", "3a", 0, 0, 0], ["O", "18h", 0.1322, 0.8678, 0.9376], ["O", "18h", 0.1363, 0.8637, 0.1906]], "relaxed_in": "r²SCAN", "before_relaxation": {"source": "a calculated one from the Alexandria database", "space_group": "R-3m", "cell": {"a": 7.232, "c": 18.746}, "sites": [["Rb", "6c", 0, 0, 0.3807], ["Pt", "9d", 0.5, 0, 0.5], ["Np", "3a", 0, 0, 0], ["O", "18h", 0.1312, 0.8688, 0.9379], ["O", "18h", 0.1349, 0.8651, 0.1919]]}}, "values": {"formation_energy_eV_per_atom": -1.297, "energy_above_hull_meV_per_atom": 72, "cohesive_energy_eV_per_atom": 4.46, "band_gap_eV": 0.0, "states_at_fermi_level_per_eV_per_atom": 0.09, "unenhanced_sommerfeld_coefficient_mJ_per_K2_per_mol_of_atoms": 0.21, "density_g_per_cm3": 7.22, "volume_Å3_per_atom": 15.14, "magnetic_order": "ferromagnetic", "kind_of_order_is_decided_in_this_method": false, "net_moment_μB_per_formula_unit": 3.0, "formation_energy_with_spin_orbit_eV_per_atom": -1.342, "band_gap_with_spin_orbit_eV": 0.0, "states_at_fermi_level_with_spin_orbit_per_eV_per_atom": 0.18, "dimensions_of_bonding": 3, "is_polar": false, "nearest_neighbours_Å": {"Pt–O": 1.95, "Np–O": 2.0, "Rb–O": 2.99}, "neighbours": {"Rb": "15 O at 2.99 to 3.60 Å [3 more O at 3.93 Å]", "Pt": "6 O (4 at 1.95 and 2 at 1.98 Å) [PtO₆ octahedron, angles 83 to 97°]", "Np": "6 O at 2.00 Å [NpO₆ octahedron]", "O1": "1 Pt at 1.98 Å, 1 Np at 2.00 Å and 3 Rb (1 at 3.23 and 2 at 3.60 Å)", "O2": "2 Pt at 1.95 Å (132° apart) and 1 Rb at 2.99 Å"}, "shortest_distances_of_other_pairs_Å": {"Pt–Pt": 3.57, "Pt–Np": 3.71}, "lowest_mixture_of_other_formulas": [{"formula": "PtO2", "space_group": "Pnnm", "share_of_atoms": 0.5, "formation_energy_eV_per_atom": -0.625, "structure_is_from": "the Materials Project"}, {"formula": "Rb2NpO4", "space_group": "I4/mmm", "share_of_atoms": 0.389, "formation_energy_eV_per_atom": -2.708, "structure_is_from": "the Materials Project"}, {"formula": "O2", "space_group": "C2/m", "share_of_atoms": 0.111, "formation_energy_eV_per_atom": -0.028, "structure_is_from": "the Materials Project"}], "energy_above_that_mixture_meV_per_atom": 72}, "notes_on_the_results": {"notes": ["The states at the Fermi level are averaged over about 0.1 eV. Its bands overlap so little that this average may be what gives it most of them, so they and the Sommerfeld coefficient are only rough.", "Through its 6 O, Pt shares corners with 4 Pt (Pt–O–Pt 132°) and 2 Np. Through its 6 O, Np shares corners with 6 Pt. That count leaves out Rb.", "The magnetic order is undecided, since the lowest states are too close to rank with confidence.", "It has no gap, as the valence and conduction bands overlap, by at least 0.03 eV.", "With spin–orbit coupling any gap is at most 0.05 eV."]}, "run_times": {"relaxation_and_ground_state": ["The learned potential PET-OMat, first guess at the structure, which DFT may not use (18 atoms): 8 s on 4 vCPUs (AMD EPYC).", "r²SCAN single point, 3 runs (18 atoms): from 24 s (100 k-points, light settings) to 56 s (100 k-points, spin-polarised, light settings) on 4 vCPUs (Intel Xeon), summing to 2.2 min.", "r²SCAN single point, 12 runs (spin-polarised): from 22 s (18 atoms, 100 k-points, light settings) to 3.7 min (36 atoms, 64 k-points, light settings) on 16 vCPUs, summing to 15 min.", "r²SCAN relaxation, 4 runs (spin-polarised): from 70 s (18 atoms, 4×4×4 k-mesh, 6 steps) to 6.8 min (36 atoms, 72 k-points, 5 steps) on 16 vCPUs (Intel Xeon), summing to 11 min.", "r²SCAN single point with band energies, 4 runs (18 atoms, 432 k-points, spin-polarised): from 31 s (bands at 22 k-points) to 94 s (bands at 101 k-points) on 16 vCPUs, summing to 3.9 min.", "r²SCAN single point with density of states (18 atoms, 4×4×4 k-mesh, 8×8×8 k-mesh for the density of states, spin-polarised): 29 s on 16 vCPUs (Intel Xeon).", "r²SCAN+SOC single point with density of states (18 atoms, 4×4×4 k-mesh, 8×8×8 k-mesh for the density of states): 3.8 min on 16 vCPUs (Intel Xeon).", "r²SCAN+SOC single point with band energies (18 atoms, 4×4×4 k-mesh, bands at 15 k-points): 2.0 min on 16 vCPUs (Intel Xeon).", "Together these used 9.8 vCPU-hours."]}}